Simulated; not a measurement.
{"formula": "BiMgO3", "space_group": "R3", "property": "relaxed structure and formation energy", "method": {"name": "r²SCAN", "program": "dft", "known_error": "On oxides and halides in our tests, it missed measured formation enthalpies by 0.07 eV per atom and volumes by 1% on average. Its competing phases and elements may have used any of our builds. Put on one zero, their energies agreed within 0.13 meV per atom in nine of ten, but about one magnetic run in fifty ended in another state."}, "notes": ["A learned potential took the relaxation's first steps, and DFT finished it. No distortion of lower symmetry was looked for, except any that an order of spins or orbitals brings, so the crystal may be unstable against one.", "The values with spin–orbit coupling rest on a further run, with no atom moved. All the others leave it out. In our tests on four compounds of Pb, formation energies lay 0.12 eV per atom below measured enthalpies on average without the coupling, and 0.03 below with it.", "The hull is built from a list of measured and predicted phases of these elements, in the same method. Most of those were relaxed by a learned potential and then loosely by DFT, which in a few left the potential's cell as it was.", "Without spin–orbit coupling, which lowers free atoms of Tl, Pb, Bi and Po, the cohesive energy is too high.", "A label such as Bi1 counts that element's sites, in the structure's order.", "The formation energy is relative to rhombohedral Bi, hcp Mg and O₂ molecules.", "The gap in r²SCAN is typically 20 to 30% too narrow, by our tests."], "values": {"formation_energy_eV_per_atom": -1.777, "energy_above_hull_meV_per_atom": 76, "cohesive_energy_eV_per_atom": 4.28, "band_gap_eV": 1.25, "gap_is_direct": false, "least_direct_gap_eV": 1.8, "density_g_per_cm3": 7.41, "volume_Å3_per_atom": 12.6, "magnetic_order": "none", "formation_energy_with_spin_orbit_eV_per_atom": -1.682, "band_gap_with_spin_orbit_eV": 1.25, "least_direct_gap_with_spin_orbit_eV": 1.8, "dimensions_of_bonding": 3, "is_polar": true, "nearest_neighbours_Å": {"Mg–O": 2.04, "Bi–O": 2.1}, "neighbours": {"Bi1": "6 O (3 at 2.30 and 3 at 2.47 Å) [BiO₆ octahedron, angles 73 to 113°]", "Bi2": "6 O (3 at 2.10 and 3 at 2.14 Å) [BiO₆ octahedron, angles 78 to 101°]", "Mg1": "6 O (3 at 2.16 and 3 at 2.17 Å) [MgO₆ octahedron, angles 77 to 107°]", "Mg2": "6 O (3 at 2.04 and 3 at 2.19 Å) [MgO₆ octahedron, angles 81 to 101°]", "O1": "2 Bi at 2.10 and 2.47 Å and 2 Mg at 2.16 and 2.19 Å", "O2": "2 Mg at 2.04 and 2.17 Å and 2 Bi at 2.14 and 2.30 Å"}, "shortest_distances_of_other_pairs_Å": {"Bi–Mg": 2.97, "Mg–Mg": 3.25, "Bi–Bi": 3.31}, "lowest_mixture_of_other_formulas": [{"formula": "Bi2Mg4O9", "space_group": "P-3c1", "share_of_atoms": 0.5, "formation_energy_eV_per_atom": -2.036, "structure_is_from": "Alexandria"}, {"formula": "Bi4O7", "space_group": "P-1", "share_of_atoms": 0.367, "formation_energy_eV_per_atom": -1.197, "structure_is_from": "the Materials Project"}, {"formula": "MgO", "space_group": "Fm-3m", "share_of_atoms": 0.133, "formation_energy_eV_per_atom": -2.973, "structure_is_from": "the Materials Project"}], "energy_above_that_mixture_meV_per_atom": 76}, "structure": {"cell": {"a": 5.542, "c": 14.216}, "sites": [["Bi", "3a", 0, 0, 0], ["Bi", "3a", 0, 0, 0.2738], ["Mg", "3a", 0, 0, 0.4829], ["Mg", "3a", 0, 0, 0.7745], ["O", "9b", 0.017, 0.313, 0.8731], ["O", "9b", 0.0289, 0.6151, 0.0435]], "relaxed_in": "r²SCAN", "before_relaxation": {"source": "a calculated one from the Alexandria database", "space_group": "R3", "cell": {"a": 5.612, "c": 14.467}, "sites": [["Bi", "3a", 0, 0, 0], ["Bi", "3a", 0, 0, 0.2772], ["Mg", "3a", 0, 0, 0.4855], ["Mg", "3a", 0, 0, 0.7767], ["O", "9b", 0.0131, 0.3104, 0.8763], ["O", "9b", 0.0299, 0.6202, 0.048]]}}, "notes_on_the_results": {"notes": ["Through its 6 O, each Bi shares a face with 1 Mg, edges with 3 Bi, and corners with 9 Mg. Through its 6 O, each Mg shares a face with 1 Bi, edges with 3 Mg, and corners with 9 Bi.", "Another structure of this formula, one built by analogy with a form of BaBiO₃, in space group R-3, lies 23 meV per atom above the crystal.", "No moments survive from a start with parallel spins.", "The band gap is indirect, from a point near k = (0.14, 0.06, 1.5) to Γ. The least direct gap lies at a point near k = (0.3, −0.06, 0.12). Here k is in the reciprocal axes of the conventional cell."]}, "run_times": {"relaxation_and_ground_state": ["The learned potential PET-MAD, first guess at the structure, which DFT may not use (10 atoms): 21 s on 4 vCPUs (AMD EPYC).", "r²SCAN single point, 3 runs (10 atoms): from 9 s (4×4×4 k-mesh, spin-polarised) to 12 s (4×4×4 k-mesh) on 4 vCPUs, summing to 33 s.", "r²SCAN relaxation (10 atoms, 4×4×4 k-mesh, 8 steps): 11 s on 4 vCPUs (AMD EPYC).", "r²SCAN single point with band energies, 3 runs (10 atoms, 4×4×4 k-mesh): from 8 s (bands at 19 k-points) to 13 s (bands at 89 k-points) on 4 vCPUs (AMD EPYC), summing to 30 s.", "r²SCAN+SOC single point with band energies (10 atoms, 4×4×4 k-mesh, bands at 11 k-points): 16 s on 4 vCPUs (AMD EPYC).", "Together these used 7.4 vCPU-minutes."]}}